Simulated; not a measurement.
{"formula": "C11H16ClN5O2", "space_group": "Cc", "property": "band gap", "method": {"name": "HSE06, without phonons or spin–orbit coupling, but for the values that name the coupling", "program": "dft", "known_error": "In our tests on crystals of molecules or rare-gas atoms, HSE06's gap was 2 to 4.6 eV narrower than our G₀W₀'s and 3.8 narrower than one measured band gap, though 0.3 above one edge of absorption."}, "notes": ["HSE06's band edges were sought on its k-mesh, at points where the ground state's bands lie at or near their edges, and where its own levels pointed to a narrower gap. So a place that symmetry doesn't fix is usually taken from those bands, and is only rough.", "Coordinates of k are in the reciprocal axes of the conventional cell."], "structure": {"cell": {"a": 22.665, "b": 4.399, "c": 12.717, "beta": 108.68}, "sites": [["C", "4a", 0, -0.0121, 0], ["C", "4a", 0.0046, 0.1587, 0.2862], ["C", "4a", 0.0596, 0.2235, 0.3883], ["C", "4a", 0.1119, 0.1063, 0.0446], ["C", "4a", 0.1628, 0.4031, 0.1858], ["C", "4a", 0.2165, 0.1564, 0.0942], ["C", "4a", 0.2712, 0.1233, 0.4888], ["C", "4a", 0.3219, 0.0353, 0.4411], ["C", "4a", 0.331, 0.1391, 0.1594], ["C", "4a", 0.3808, 0.1988, 0.1055], ["C", "4a", 0.4463, 0.4659, 0.3934], ["H", "4a", 0.0004, 0.1702, 0.0579], ["H", "4a", 0.0027, 0.3261, 0.2219], ["H", "4a", 0.0099, 0.0684, 0.7539], ["H", "4a", 0.057, 0.4578, 0.4157], ["H", "4a", 0.1029, 0.1962, 0.3701], ["H", "4a", 0.2262, 0.1215, 0.4244], ["H", "4a", 0.2792, 0.3538, 0.5233], ["H", "4a", 0.3109, 0.1867, 0.8992], ["H", "4a", 0.3245, 0.2038, 0.38], ["H", "4a", 0.3279, 0.3329, 0.2107], ["H", "4a", 0.3437, 0.0636, 0.7122], ["H", "4a", 0.3748, 0.4258, 0.0677], ["H", "4a", 0.4025, 0.5034, 0.4098], ["H", "4a", 0.4263, 0.1894, 0.1692], ["H", "4a", 0.447, 0.2322, 0.3631], ["H", "4a", 0.4946, 0.2692, 0.0378], ["O", "4a", 0.3812, 0.9755, 0.0247], ["O", "4a", 0.4473, 0.3224, 0.8092], ["N", "4a", 0.0586, -0.0144, 0.9763], ["N", "4a", 0.108, 0.2994, 0.1257], ["N", "4a", 0.1647, 0.0324, 0.0259], ["N", "4a", 0.2186, 0.3461, 0.1797], ["N", "4a", 0.2705, 0.0916, 0.0755], ["Cl", "4a", 0.1615, 0.3444, 0.7915]], "relaxed_in": "r²SCAN+rVV10", "starting_structure": "a measured one from the Crystallography Open Database"}, "values": {"band_gap_eV": 4.81, "gap_type": "direct", "valence_top_at": "near k = (0, 0.5, 0)", "conduction_bottom_at": "near k = (0, 0.5, 0)", "least_direct_gap_eV": 4.81, "band_gap_with_spin_orbit_eV": 4.81}, "ground_state": {"method": "r²SCAN+rVV10", "program": "dft", "energy_above_hull_meV_per_atom": 246, "band_gap_eV": 3.81, "magnetic_order": "none"}, "notes_on_the_results": {"notes": ["The conduction bands are as low at a point near k = (0, 0.33, 0), to within 0.01 eV.", "Spin–orbit coupling doesn't change the gap in r²SCAN on this structure, and so is taken not to change HSE06's.", "The remaining notes are on the crystal's structure and ground state.", "Its volume ends 8% smaller than in the measured structure from which it began. The calculation leaves out thermal and zero-point expansion."]}, "run_times": {"this_property": ["HSE06 single point with band energies (70 atoms, 15 k-points, bands at 8 k-points): 1.8 min on 16 vCPUs (Intel Xeon).", "r²SCAN single point, 2 runs (70 atoms): 13 s (20 k-points) and 52 s (81 k-points) on 16 vCPUs (Intel Xeon).", "r²SCAN single point with band energies, 2 runs (70 atoms, 20 k-points): 63 s (bands at 44 k-points) and 67 s (bands at 65 k-points) on 16 vCPUs (Intel Xeon).", "r²SCAN+SOC single point with band energies (70 atoms, 20 k-points, with a search for the band edges over many further k-points): 4.7 min on 16 vCPUs (Intel Xeon).", "Together these used 2.6 vCPU-hours.", "Of these, the runs added for a study of the band edges with spin–orbit coupling (methods run: r²SCAN, r²SCAN+SOC) used 2.1 vCPU-hours.", "A calculation may also rest on runs that weren't added for it."]}}